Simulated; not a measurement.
{"formula": "SrS", "space_group": "Fm-3m", "property": "relaxed structure and ground state", "method": {"name": "r²SCAN+D4", "program": "dft", "in_general": "The crystal is relaxed with density functional theory in a plane-wave PAW code, using r²SCAN+D4, with spin. That is r²SCAN, a meta-GGA functional, with the D4 correction for dispersion forces. DFT starts from a learned potential's guess (PET-MAD or PET-OMat) where that lies near the starting structure, and from the starting structure too where the guess goes far. A few collinear magnetic orders are tried wherever a moment survives, and the relaxation keeps the starting symmetry unless such an order lowers it. All this is at 0 K, for perfectly ordered crystals, without zero-point energy, spin–orbit coupling or a Hubbard U. D4 adds an attraction between pairs of atoms, whose strength goes by their elements, their numbers of neighbours and their estimated charges, and a term for triples. For many elements the pairs' strength can change abruptly with the number of neighbours, which put steps of up to 40 meV per atom in the energies of their measured crystals as we scaled the cells. Such steps turned up with Be, Na, Mg, K, Ca, Cr, Mn, Fe, Co, Ni, Rb, Sr, Tc, Ru, Pd, In, Sn, Cs, Ba, Eu, Re, Os, Tl and Pb, though seldom with some of them. Smaller ones, of up to about 7 meV per atom, also turned up with some of the other elements, most often Mo and W."}, "notes": ["The dispersion term of r²SCAN+D4 can change abruptly with an atom's number of neighbours. As we scaled measured crystals' cells, this put steps of up to 14 meV per atom in the energies of some with Sr. We didn't check this crystal or its elements' references for such a step. One could make its cell and energy wrong."], "structure": {"cell": {"a": 6.026}, "sites": [["Sr", "4a", 0, 0, 0], ["S", "4b", 0.5, 0.5, 0.5]], "relaxed_in": "r²SCAN+D4", "starting_structure": "a measured one from the Crystallography Open Database", "before_relaxation": {"space_group": "Fm-3m", "cell": {"a": 6.019}, "sites": [["Sr", "4a", 0, 0, 0], ["S", "4b", 0.5, 0.5, 0.5]]}}, "values": {"volume_Å3_per_atom": 27.35, "density_g_per_cm3": 3.63, "formation_energy_eV_per_atom": -2.475, "band_gap_eV": 2.9, "least_direct_gap_eV": 3.38, "magnetic_order": "none"}, "measured": ["Measured at an unlisted temperature: a = 6.019 Å (Rutt et al., Chemical Communications, 2006; COD 7101265). The relaxed volume is 0.3% larger."], "notes_on_the_results": {"notes": ["Relaxed SrS: space group Fm-3m, 2 atoms in the primitive cell, 27.35 Å³ per atom, 3.63 g/cm³", "Neighbours: Sr has 6 S at 3.01 Å [SrS₆ octahedron]. S has 6 Sr at 3.01 Å.", "Formation energy: −2.475 eV per atom, from fcc Sr (space group Fm-3m, ferromagnetic in r²SCAN+D4, unlike the real metal; the moments lower it by about 8 meV per atom) and orthorhombic S₈ (space group Fddd).", "Magnetism: no moments survive from a start with parallel spins.", "Band gap (r²SCAN+D4): 2.90 eV, indirect, from Γ to X. The least direct gap is 3.38 eV, at X."]}, "run_times": {"this_calculation": ["r²SCAN+D4 single point, 2 runs (2 atoms): 1 s (9×9×9 k-mesh) and 2 s (6×6×6 k-mesh, spin-polarised) on 4 vCPUs (Intel Xeon).", "r²SCAN+D4 relaxation (2 atoms, 6×6×6 k-mesh, 4 steps): 5 s on 4 vCPUs (Intel Xeon).", "r²SCAN+D4 single point with band energies, 2 runs (2 atoms, 6×6×6 k-mesh): 1 s (bands at 6 k-points) and 4 s (bands at 46 k-points) on 4 vCPUs (Intel Xeon).", "Together these used 52 vCPU-seconds."]}}